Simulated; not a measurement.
{"formula": "BN", "space_group": "F-43m", "property": "point defect", "of": {"defect": "Al on B's site"}, "method": {"name": "r²SCAN supercell at one k-point, searched from several starting structures in PBEsol, corrected for its size, and set against HSE06's band edges, with the energies of the states that are stable or nearly so from a larger supercell of 280 atoms", "program": "VASP 6.6.1, with our DFT code for the band edges and the permittivity, and pydefect 0.10.1 for the correction", "known_error": "This sort of defect wasn't checked systematically, but donors' levels deeper than 0.1 eV were 0.4 eV from measured ones on average, and anion vacancies' 0.6 eV; formation energies were 0.5 eV off for Schottky and Frenkel pairs, nearly all in halides, and a like calculation of neutral oxygen vacancies was 0.8 eV off; those tests had no larger supercell."}, "notes": ["Charges from +2 to −2 were calculated, in a supercell of 128 atoms whose images lie 10.2 Å apart. There, at one mean-value k-point, away from Γ, VASP relaxed twelve defect structures with PBEsol, and then, with r²SCAN, the best at each charge that the defect held. A relaxation stops, often at its first step in the second functional, once it is predicted to gain under 4 meV more in the first or 8 meV in the second, and that gain is counted. One that runs out of steps may have up to 50 meV left. The size correction (after Kumagai and Oba) uses a static permittivity of 6.9.", "N₂ is taken as no richer than at 1000 K and 1 bar, and all else is at 0 K.", "An electron that might trap itself beside it wasn't sought. Only the nearest neighbours are listed, so longer bonds may be left out. HSE06 often makes so wide a gap too narrow, by a few tenths of an eV or, in the widest, by over 2 eV, so levels may lie further from one edge or both than is given, and one just inside the true gap may be missed. The edges' error also passes into the formation energies of charged states, and of those with a shallow or localised carrier.", "The remaining notes are on the crystal's structure and ground state.", "The measured crystal that matches it was made under high pressure, and may be only metastable at normal pressure.", "A real form can lie above another if it is made at high pressure or temperature. DFT can also misrank two forms, as r²SCAN puts rutile above anatase, and hcp Co above bcc.", "The gap in r²SCAN is typically 20 to 30% too narrow, by our tests."], "values": {"host_band_gap_eV": 5.8, "stable_charges": [0], "transition_levels": [], "formation_energy_with_fermi_level_at_valence_band_top_eV": {"0": 3.0}, "formation_energy_with_fermi_level_in_mid_gap_eV": 3.0, "growth_for_these_energies": {"favours_the_defect": "most", "chemical_potentials_from_elements_at_0_K_eV": {"Al": -0.62, "B": 0.0}, "in_equilibrium_with": ["solid AlN from the Materials Project"]}}, "structure": {"cell": {"a": 3.61}, "sites": [["B", "4a", 0, 0, 0], ["N", "4c", 0.25, 0.25, 0.25]], "relaxed_in": "r²SCAN", "starting_structure": "a measured one from the Crystallography Open Database"}, "ground_state": {"method": "r²SCAN", "program": "our DFT code", "energy_above_hull_meV_per_atom": 59, "magnetic_order": "none"}, "notes_on_the_results": {"notes": ["Aligned by the mean electrostatic potential, HSE06's valence-band top lies 0.70 eV below r²SCAN's, and its conduction-band bottom 0.12 eV above r²SCAN's, whose gap is 4.98 eV with the supercell's settings. Unless it is said below, a deep level stays put while those edges move, so its depth changes by that edge's shift.", "With r²SCAN, VASP also relaxed the states that are stable or nearly so in a larger supercell, of 280 atoms whose images lie 13.0 Å apart, and corrected them likewise. That changed their energies by −0.10 eV at 0. The results include those changes, while the structures and any other state's energy are the first cell's. Counting from the valence-band top, the first cell alone gave no level in the gap. A still larger cell might move the formation energy by up to as much again, either way.", "The defect is neutral at every Fermi level, with no level in the gap.", "At a charge of 0, it has 4 N at 1.73 Å, where B had 4 N at 1.56 Å.", "The remaining notes are on the crystal's structure and ground state.", "The crystal lies 59 meV per atom above another structure of this formula, a measured one (COD 9008997) in space group P6_3/mmc, whose strongest bonds, judged by their lengths, form layers."]}, "run_times": {"this_property": ["Our DFT code, r²SCAN single point (2 atoms, 9×9×9 k-mesh): 5 s on 4 vCPUs (AMD EPYC).", "Our DFT code, HSE06 single point with band energies (2 atoms, 432 k-points, bands at 1 k-point): 8 s on 16 vCPUs (AMD EPYC).", "Our DFT code, r²SCAN single point with band energies (2 atoms, 11×11×11 k-mesh, bands at 4 k-points): 2 s on 4 vCPUs (Intel Xeon 6975P-C).", "Our DFT code, r²SCAN DFPT Γ-point phonons, permittivity and Born charges with their ground state (2 atoms, 9×9×9 k-mesh, 9×9×9 k-mesh for the density and further k-points of its own for the field's response): 5 s on 4 vCPUs (Intel Xeon 6975P-C).", "pydefect, finite-size charge corrections, 12 runs: 2 to 4 s each on 4 vCPUs (Intel Xeon), summing to 27 s.", "Its runs, timed or not, include those on the perfect crystal, and any on an element, but not those behind its hull of competing phases."]}}